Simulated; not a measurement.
{"material": "La₀.₅Y₀.₅Sc₀.₂₅In₀.₇₅O₃/Ba₀.₅Ca₀.₅ZrO₃ on Ba₀.₅Ca₀.₅ZrO₃(001)", "family": "junctions of perovskite oxides", "design": {"substrate": "Ba0.5Ca0.5ZrO3", "face": "001", "first": "La0.5Y0.5Sc0.25In0.75O3", "second": "Ba0.5Ca0.5ZrO3"}, "junction": "La₀.₅Y₀.₅Sc₀.₂₅In₀.₇₅O₃/Ba₀.₅Ca₀.₅ZrO₃ on Ba₀.₅Ca₀.₅ZrO₃(001)", "structure": "perovskite", "substrate": "Ba₀.₅Ca₀.₅ZrO₃", "face": "(001)", "method": {"program": "dft", "version": "0.2.0 for most permittivities and relaxations of superlattices", "settings": "PAW at 520 eV. Each layer is relaxed in r²SCAN as a strained bulk crystal. Its band edges are those of a dielectric-dependent hybrid, which is PBE0 with its share of exact exchange set once to the inverse of the layer's electronic permittivity in r²SCAN. r²SCAN adds the shifts from a finer k-mesh and from spin–orbit coupling. The potentials at the atoms of an r²SCAN superlattice line up the two layers, whose middles are held while the interfaces relax, and the barriers are the mean of its two interfaces'."}, "check_against_measurements": {"summary": "The barrier for holes was compared with five measured junctions (Schafranek et al., 2011; Treske et al., 2015; Baniecki et al., 2017; Kim et al., 2019; Hoffmann et al., 2026), which are too few for a verdict. Two of the five are photoemission values that their authors think 0.3 and 0.4 eV too small, and two more junctions were left out since laboratories disagree. Its mean error was 0.58 eV in a value, more than the measured values' mean size of 0.34 eV, and 0.43 eV in a change between two junctions, which beats predicting no change (0.73 eV) only through one of the five. Two barriers calculated as 1.1 eV were measured as 0.16 and 0.30 eV, and one calculated as −0.54 eV as 0.15 eV. HSE06, which hadn't been chosen beforehand, did better on the same five, with 0.37 eV in a value and 0.16 eV in a change. The barrier for electrons did worse than predicting no change, with a mean error of 1.2 eV on six junctions, whose values were derived from valence offsets and gaps, or from tunnelling fits that their authors call underestimates (Kim et al., 2017 and 2019; Cho et al., 2021). Alloys and the gaps are unchecked.", "properties": {"barrier for holes": {"bar": "missed, with too few cases, an error in a change of 0.43 eV, against a bar of 0.35 and 0.73 for predicting no change, and an error in a value of 0.58 eV, against a bar of 0.17", "least_change_taken_as_resolved": "0.75 eV"}}, "failed": {"barrier for electrons": "an error in a change of 0.83 eV, against a bar of 0.13 and 0.27 for predicting no change"}}, "warnings": "An alloy is one small ordered cell, the interfaces are undoped, and the atoms don't vibrate. Whether a layer could be grown, or would relax its strain, separate or take another structure, is untested. Each bulk layer keeps a centre of inversion, so a ferroelectric is calculated unpolarised. The superlattice's free planes can polarise. In five junctions with a titanate, barring their moves in the plane changed the r²SCAN line-up by up to 0.05 eV. Relaxed in the DFT code's r²SCAN, eleven alloys' lattice constants lay from 0.1% below to 0.8% above the interpolated ones, so an alloy's strains can be out by that much. Two B cations in equal amounts are in rock-salt order, whose gap may be far from a random alloy's. The layers share an AO plane at one interface and a BO₂ plane at the other, and the barriers are the mean of the two. Those planes leave no charge even where the cations' valences differ, so any electron gas is left out.", "definitions": "The barrier for electrons is the second layer's conduction edge less the first's, and that for holes is the first's valence edge less the second's. Of the four methods, the last is the result, and the only one that the check against measurements speaks of. The substrate only sets the lattice in the plane. Strain is positive under tension, against a lattice that in an alloy is interpolated linearly between calculated ones.", "barriers_from_the_first_layer_into_the_second_eV": {"r²SCAN": {"electrons": -0.39, "holes": 0.452}, "HSE06": {"electrons": -0.304, "holes": 0.522}, "dielectric-dependent hybrid": {"electrons": -0.279, "holes": 0.522}, "that hybrid with spin–orbit coupling": {"electrons": -0.284, "holes": 0.524}}, "calculated_alignment": "staggered (type II)", "layers": [{"material": "La₀.₅Y₀.₅Sc₀.₂₅In₀.₇₅O₃", "is_an_ordered_model_of_an_alloy": true, "strains_along_the_cell_vectors_in_the_plane_percent": [1.36, 1.36], "principal_strains_in_the_plane_percent": [1.36, 1.36], "strain_along_the_growth_percent": -0.91, "mean_bonds_A": {"In–O": 2.177, "Sc–O": 2.126}, "mean_B_O_B_angles_degrees": {"in the plane": 142.8, "across the plane": 137.0}, "electronic_permittivity_r2scan": 4.39, "share_of_exact_exchange": 0.228, "orbitals_of_the_edges_r2scan": {"valence": {"O 2p": 0.932, "In 4d": 0.049, "Y 4d": 0.007}, "conduction": {"O 2s": 0.245, "O 2p": 0.143, "In 5s": 0.308, "Sc 4s": 0.022, "La 5s": 0.01, "La 6s": 0.141, "La 5d": 0.008, "La 4f": 0.006, "Y 4s": 0.006, "Y 5s": 0.098, "Y 4d": 0.005}}, "gap_eV": {"r²SCAN": 3.95, "HSE06": 4.787, "dielectric-dependent hybrid": 5.315, "that hybrid with spin–orbit coupling": 5.315}, "structure_before_relaxing_A": {"symbols": ["O", "O", "O", "O", "O", "O", "O", "O", "O", "O", "O", "O", "In", "In", "In", "Sc", "La", "Y", "La", "Y"], "cell": [[5.809, 0.0, 0.0], [0.0, 5.809, 0.0], [0.0, 0.0, 8.039526]], "positions": [[1.307025, 1.597475, -0.200985], [4.211525, 1.307025, 0.200985], [1.597475, 4.501975, -0.200985], [4.501975, 4.211525, 0.200985], [0.290455, 0.0, 2.009881], [2.614045, 2.9045, 2.009881], [1.307025, 1.597475, 4.220748], [4.211525, 1.307025, 3.818778], [1.597475, 4.501975, 4.220748], [4.501975, 4.211525, 3.818778], [-0.290455, 0.0, 6.029644], [3.194955, 2.9045, 6.029644], [0.0, 0.0, 0.0], [2.9045, 2.9045, 0.0], [0.0, 0.0, 4.019763], [2.9045, 2.9045, 4.019763], [2.9045, 0.0, 2.009881], [0.0, 2.9045, 2.009881], [2.9045, 0.0, 6.029644], [0.0, 2.9045, 6.029644]]}, "structure_after_relaxing_A": {"symbols": ["O", "O", "O", "O", "O", "O", "O", "O", "O", "O", "O", "O", "In", "In", "In", "Sc", "La", "Y", "La", "Y"], "cell": [[5.809, 0.0, 0.0], [0.0, 5.809, 0.0], [-0.041569, 0.004411, 8.031586]], "positions": [[1.050975, 1.823028, 7.457595], [4.019693, 1.125473, 0.461709], [1.747738, 4.687937, 7.569877], [4.716455, 3.990382, 0.573991], [0.633133, 0.409585, 2.012212], [2.112889, 3.148676, 2.042276], [1.111593, 1.832106, 4.518982], [4.008621, 1.180366, 3.548738], [1.75881, 4.633045, 4.482848], [4.655838, 3.981305, 3.512604], [5.134298, -0.405174, 6.019374], [3.654542, 2.664735, 5.98931], [-0.0, 0.0, -0.0], [2.9045, 2.9045, 0.0], [-0.020785, 0.002205, 4.015793], [2.883715, 2.906705, 4.015793], [2.949387, -0.298422, 2.010947], [-0.082865, 2.609434, 2.049281], [2.818044, 0.302833, 6.020639], [0.041295, 3.203977, 5.982305]]}}, {"material": "Ba₀.₅Ca₀.₅ZrO₃", "is_an_ordered_model_of_an_alloy": true, "strains_along_the_cell_vectors_in_the_plane_percent": [0.0, 0.0], "principal_strains_in_the_plane_percent": [0.0, 0.0], "strain_along_the_growth_percent": 0.82, "mean_bonds_A": {"Zr–O": 2.107}, "mean_B_O_B_angles_degrees": {"in the plane": 156.4, "across the plane": 155.7}, "electronic_permittivity_r2scan": 4.39, "share_of_exact_exchange": 0.228, "orbitals_of_the_edges_r2scan": {"valence": {"O 2p": 0.991}, "conduction": {"O 2p": 0.032, "Zr 4d": 0.967}}, "gap_eV": {"r²SCAN": 4.011, "HSE06": 5.005, "dielectric-dependent hybrid": 5.558, "that hybrid with spin–orbit coupling": 5.555}, "structure_before_relaxing_A": {"symbols": ["O", "O", "O", "O", "O", "O", "O", "O", "O", "O", "O", "O", "Zr", "Zr", "Zr", "Zr", "Ba", "Ca", "Ba", "Ca"], "cell": [[5.809, 0.0, 0.0], [0.0, 5.809, 0.0], [0.0, 0.0, 8.215]], "positions": [[1.307025, 1.597475, -0.205379], [4.211525, 1.307025, 0.205379], [1.597475, 4.501975, -0.205379], [4.501975, 4.211525, 0.205379], [0.290444, 0.0, 2.05375], [2.614056, 2.9045, 2.05375], [1.307025, 1.597475, 4.312879], [4.211525, 1.307025, 3.902121], [1.597475, 4.501975, 4.312879], [4.501975, 4.211525, 3.902121], [-0.290444, 0.0, 6.16125], [3.194944, 2.9045, 6.16125], [0.0, 0.0, 0.0], [2.9045, 2.9045, 0.0], [0.0, 0.0, 4.1075], [2.9045, 2.9045, 4.1075], [2.9045, 0.0, 2.05375], [0.0, 2.9045, 2.05375], [2.9045, 0.0, 6.16125], [0.0, 2.9045, 6.16125]]}, "structure_after_relaxing_A": {"symbols": ["O", "O", "O", "O", "O", "O", "O", "O", "O", "O", "O", "O", "Zr", "Zr", "Zr", "Zr", "Ba", "Ca", "Ba", "Ca"], "cell": [[5.809, 0.0, 0.0], [0.0, 5.809, 0.0], [0.0, 0.0, 8.282108]], "positions": [[1.191501, 1.713078, 7.866074], [4.140334, 1.235813, 0.001243], [1.668666, 4.573187, 8.280864], [4.617499, 4.095922, 0.416034], [0.196374, 0.399529, 2.070527], [2.503555, 2.709875, 2.070527], [1.191501, 1.713078, 4.557087], [4.140334, 1.235813, 4.139811], [1.668666, 4.573187, 4.142297], [4.617499, 4.095922, 3.72502], [5.612626, -0.399529, 6.211581], [3.305445, 3.099125, 6.211581], [-0.0, -0.0, 0.0], [2.9045, 2.9045, 0.0], [-0.0, -0.0, 4.141054], [2.9045, 2.9045, 4.141054], [2.968113, -0.064253, 2.070527], [0.088815, 2.814548, 2.070527], [2.840887, 0.064253, 6.211581], [-0.088815, 2.994452, 6.211581]]}}], "superlattice": {"thicknesses_A": {"Ba₀.₅Ca₀.₅ZrO₃": 22.8, "La₀.₅Y₀.₅Sc₀.₂₅In₀.₇₅O₃": 26.1}, "atoms_held": [1, 3, 6, 8, 11, 14, 17, 20, 23, 26, 29, 31, 34, 36, 39, 42, 45, 48, 51, 53, 56, 59, 63, 66, 70, 73, 76, 79, 82, 85, 89, 92, 95, 98, 102, 105, 108, 111, 115, 118], "structure_before_relaxing_A": {"symbols": ["O", "O", "O", "O", "O", "O", "O", "O", "O", "O", "O", "O", "O", "O", "O", "O", "O", "O", "O", "O", "O", "O", "O", "O", "O", "O", "O", "O", "O", "O", "O", "O", "O", "Zr", "Zr", "Zr", "Zr", "Zr", "Zr", "Zr", "Zr", "Zr", "Zr", "Zr", "Ba", "Ba", "Ba", "Ca", "Ca", "Ca", "Ba", "Ba", "Ca", "Ca", "Ca", "O", "O", "O", "O", "O", "O", "O", "O", "O", "O", "O", "O", "O", "O", "O", "O", "O", "O", "O", "O", "O", "O", "O", "O", "O", "O", "O", "O", "O", "O", "O", "O", "O", "O", "O", "O", "O", "O", "O", "In", "In", "In", "In", "In", "In", "In", "In", "In", "In", "Sc", "Sc", "Sc", "La", "La", "La", "Y", "Y", "Y", "La", "La", "La", "La", "Y", "Y", "Y"], "cell": [[5.809, 0.0, 0.0], [0.0, 5.809, 0.0], [-0.135099, 0.014336, 48.878452]], "positions": [[1.056402, 1.727414, 48.462418], [1.191501, 1.713078, 7.866074], [1.191501, 1.713078, 16.148182], [4.140334, 1.235813, 8.283351], [4.140334, 1.235813, 16.565459], [1.533567, 4.587523, 48.877208], [1.668666, 4.573187, 8.280864], [1.668666, 4.573187, 16.562972], [4.617499, 4.095922, 8.698142], [4.617499, 4.095922, 16.98025], [0.196374, 0.399529, 2.070527], [0.196374, 0.399529, 10.352635], [0.196374, 0.399529, 18.634743], [2.503555, 2.709875, 2.070527], [2.503555, 2.709875, 10.352635], [2.503555, 2.709875, 18.634743], [1.191501, 1.713078, 4.557087], [1.191501, 1.713078, 12.839195], [1.191501, 1.713078, 21.121303], [4.140334, 1.235813, 4.139811], [4.140334, 1.235813, 12.421919], [4.140334, 1.235813, 20.704027], [1.668666, 4.573187, 4.142297], [1.668666, 4.573187, 12.424405], [1.668666, 4.573187, 20.706513], [4.617499, 4.095922, 3.72502], [4.617499, 4.095922, 12.007128], [4.617499, 4.095922, 20.289236], [5.612626, 5.409471, 6.211581], [5.612626, 5.409471, 14.493689], [3.305445, 3.099125, 6.211581], [3.305445, 3.099125, 14.493689], [3.305445, 3.099125, 22.775797], [0.0, 0.0, 0.0], [0.0, 5.809, 8.282108], [0.0, 5.809, 16.564216], [2.9045, 2.9045, 8.282108], [2.9045, 2.9045, 16.564216], [0.0, 5.809, 4.141054], [0.0, 5.809, 12.423162], [0.0, 5.809, 20.70527], [2.9045, 2.9045, 4.141054], [2.9045, 2.9045, 12.423162], [2.9045, 2.9045, 20.70527], [2.968113, 5.744747, 2.070527], [2.968113, 5.744747, 10.352635], [2.968113, 5.744747, 18.634743], [0.088815, 2.814548, 2.070527], [0.088815, 2.814548, 10.352635], [0.088815, 2.814548, 18.634743], [2.840887, 0.064253, 6.211581], [2.840887, 0.064253, 14.493689], [5.720185, 2.994452, 6.211581], [5.720185, 2.994452, 14.493689], [5.720185, 2.994452, 22.775797], [1.082152, 1.81972, 24.209702], [1.040583, 1.824131, 32.241288], [0.999014, 1.828542, 40.272874], [4.009301, 1.126576, 25.245402], [3.967732, 1.130987, 33.276988], [3.926163, 1.135398, 41.308574], [4.019693, 1.125473, 0.461709], [1.778915, 4.684629, 24.321984], [1.737346, 4.68904, 32.35357], [1.695777, 4.693451, 40.385156], [4.706063, 3.991485, 25.357684], [4.664494, 3.995896, 33.38927], [4.622925, 4.000307, 41.420856], [4.716455, 3.990382, 0.573991], [0.622741, 0.410688, 26.795905], [0.581172, 0.415099, 34.827491], [0.539603, 0.41951, 42.859078], [2.102497, 3.149779, 26.82597], [2.060928, 3.15419, 34.857555], [2.019359, 3.158601, 42.889141], [1.101201, 1.833209, 29.302675], [1.059632, 1.83762, 37.334262], [1.018063, 1.842031, 45.365847], [3.998229, 1.181469, 28.332432], [3.95666, 1.18588, 36.364017], [3.915091, 1.190291, 44.395603], [1.748418, 4.634148, 29.266541], [1.706849, 4.638559, 37.298128], [1.66528, 4.64297, 45.329714], [4.645446, 3.982408, 28.296297], [4.603877, 3.986819, 36.327883], [4.562308, 3.99123, 44.359469], [5.165475, 5.400518, 22.771481], [5.123906, 5.404929, 30.803067], [5.082337, 5.40934, 38.834653], [5.040768, 5.413751, 46.866239], [3.64415, 2.665838, 30.773003], [3.602581, 2.670249, 38.80459], [3.561012, 2.67466, 46.836175], [-0.010392, 5.810103, 24.783694], [-0.051961, 5.814514, 32.81528], [-0.09353, 5.818925, 40.846866], [2.894108, 2.905603, 24.783694], [2.852539, 2.910014, 32.81528], [2.81097, 2.914425, 40.846866], [2.9045, 2.9045, -0.0], [-0.031177, 5.812308, 28.799486], [-0.072746, 5.816719, 36.831072], [-0.114315, 5.82113, 44.862658], [2.873323, 2.907808, 28.799486], [2.831754, 2.912219, 36.831072], [2.790185, 2.91663, 44.862658], [2.938995, 5.511681, 26.79464], [2.897426, 5.516092, 34.826226], [2.855857, 5.520503, 42.857812], [5.715743, 2.610537, 26.832974], [5.674174, 2.614948, 34.86456], [5.632605, 2.619359, 42.896146], [2.849221, 0.299525, 22.772746], [2.807652, 0.303936, 30.804332], [2.766083, 0.308347, 38.835918], [2.724514, 0.312758, 46.867504], [0.030903, 3.20508, 30.765998], [-0.010666, 3.209491, 38.797584], [-0.052235, 3.213902, 46.82917]]}, "structure_after_relaxing_A": {"symbols": ["O", "O", "O", "O", "O", "O", "O", "O", "O", "O", "O", "O", "O", "O", "O", "O", "O", "O", "O", "O", "O", "O", "O", "O", "O", "O", "O", "O", "O", "O", "O", "O", "O", "Zr", "Zr", "Zr", "Zr", "Zr", "Zr", "Zr", "Zr", "Zr", "Zr", "Zr", "Ba", "Ba", "Ba", "Ca", "Ca", "Ca", "Ba", "Ba", "Ca", "Ca", "Ca", "O", "O", "O", "O", "O", "O", "O", "O", "O", "O", "O", "O", "O", "O", "O", "O", "O", "O", "O", "O", "O", "O", "O", "O", "O", "O", "O", "O", "O", "O", "O", "O", "O", "O", "O", "O", "O", "O", "O", "In", "In", "In", "In", "In", "In", "In", "In", "In", "In", "Sc", "Sc", "Sc", "La", "La", "La", "Y", "Y", "Y", "La", "La", "La", "La", "Y", "Y", "Y"], "cell": [[5.809, 0.0, 0.0], [0.0, 5.809, 0.0], [-0.135099, 0.014336, 48.878452]], "positions": [[1.045549, 1.66671, 48.324391], [1.191501, 1.713078, 7.866074], [1.17364, 1.715645, 16.169968], [4.140334, 1.235813, 8.283351], [4.143234, 1.239602, 16.63281], [1.576581, 4.599616, 48.435195], [1.668666, 4.573187, 8.280864], [1.66608, 4.568863, 16.51594], [4.617499, 4.095922, 8.698142], [4.608448, 4.086797, 16.951478], [0.272801, 0.328089, 2.072647], [0.196374, 0.399529, 10.352635], [0.259627, 0.326047, 18.631492], [2.430732, 2.805828, 2.090772], [2.503555, 2.709875, 10.352635], [2.454376, 2.798922, 18.644901], [1.158717, 1.709333, 4.549766], [1.191501, 1.713078, 12.839195], [1.294478, 1.632682, 21.140989], [4.1266, 1.219873, 4.051612], [4.140334, 1.235813, 12.421919], [4.132399, 1.158511, 20.578933], [1.644845, 4.557238, 4.217362], [1.668666, 4.573187, 12.424405], [1.772531, 4.60423, 21.041751], [4.597569, 4.088212, 3.761431], [4.617499, 4.095922, 12.007128], [4.71678, 4.025783, 20.208042], [5.585433, 5.423917, 6.219895], [5.612626, 5.409471, 14.493689], [3.31108, 3.063591, 6.212154], [3.305445, 3.099125, 14.493689], [3.535931, 2.780799, 22.699062], [-0.006956, -0.018339, 0.017134], [0.0, 5.809, 8.282108], [-0.003302, 5.781145, 16.567906], [2.9045, 2.9045, 8.282108], [2.889845, 2.900191, 16.568489], [-0.008685, 5.783097, 4.150237], [0.0, 5.809, 12.423162], [0.009929, 5.796623, 20.728479], [2.881897, 2.884248, 4.126239], [2.9045, 2.9045, 12.423162], [2.997306, 2.924534, 20.721893], [2.945163, 5.659686, 2.052516], [2.968113, 5.744747, 10.352635], [2.949869, 5.713036, 18.645395], [0.069222, 2.750513, 2.19773], [0.088815, 2.814548, 10.352635], [0.061634, 2.73477, 18.528663], [2.844825, 0.065438, 6.208659], [2.840887, 0.064253, 14.493689], [5.720653, 3.006072, 6.22191], [5.720185, 2.994452, 14.493689], [5.886516, 3.094513, 22.78052], [1.197075, 1.709138, 24.206428], [1.040583, 1.824131, 32.241288], [1.003895, 1.829346, 40.272673], [4.05176, 1.103721, 25.155872], [3.967732, 1.130987, 33.276988], [3.948686, 1.152159, 41.3345], [4.068456, 1.025941, 0.087482], [1.86601, 4.710783, 24.386556], [1.737346, 4.68904, 32.35357], [1.706106, 4.698913, 40.390921], [4.731634, 3.970996, 25.358596], [4.664494, 3.995896, 33.38927], [4.632363, 4.00044, 41.398819], [4.852369, 3.957375, 0.446144], [0.632801, 0.396157, 26.801089], [0.581172, 0.415099, 34.827491], [0.546573, 0.419523, 42.861291], [2.116584, 3.143422, 26.833735], [2.060928, 3.15419, 34.857555], [2.017117, 3.150973, 42.883861], [1.112994, 1.8284, 29.303239], [1.059632, 1.83762, 37.334262], [1.027413, 1.817884, 45.402663], [4.019929, 1.19322, 28.298536], [3.95666, 1.18588, 36.364017], [3.899536, 1.151036, 44.446043], [1.752664, 4.625927, 29.276499], [1.706849, 4.638559, 37.298128], [1.656567, 4.614737, 45.332419], [4.657485, 3.980352, 28.300937], [4.603877, 3.986819, 36.327883], [4.545693, 3.994775, 44.314356], [5.274091, 5.458714, 22.690544], [5.124698, 5.406099, 30.801566], [5.082337, 5.40934, 38.834653], [5.119739, 5.400669, 46.885429], [3.652281, 2.659291, 30.772133], [3.602581, 2.670249, 38.80459], [3.5663, 2.741476, 46.810971], [0.036028, 5.762583, 24.771733], [-0.051961, 5.814514, 32.81528], [-0.086434, 5.819788, 40.846396], [2.897243, 2.892272, 24.796527], [2.852539, 2.910014, 32.81528], [2.814838, 2.913703, 40.845422], [3.003749, 2.899901, 0.002709], [-0.022767, 5.806239, 28.797288], [-0.072746, 5.816719, 36.831072], [-0.100505, 5.797246, 44.856372], [2.885393, 2.910432, 28.798058], [2.831754, 2.912219, 36.831072], [2.792276, 2.910644, 44.86463], [2.956654, 5.515724, 26.760319], [2.897426, 5.516092, 34.826226], [2.867455, 5.51013, 42.859363], [5.730665, 2.595346, 26.847018], [5.674174, 2.614948, 34.86456], [5.634107, 2.619707, 42.876692], [2.88012, 0.291974, 22.812836], [2.80787, 0.303232, 30.802827], [2.766083, 0.308347, 38.835918], [2.757904, 0.297028, 46.843343], [0.038437, 3.205527, 30.757571], [-0.010666, 3.209491, 38.797584], [-0.012143, 3.175942, 46.902644]]}}, "run_times": ["r²SCAN relaxation of a strained layer in the DFT code, 4 runs (20 atoms): 30 to 206 s each on 16 vCPUs (AMD EPYC, Intel Xeon).", "r²SCAN bands and permittivity of a strained layer in the DFT code, 2 runs (20 atoms): 129 to 138 s each on 16 vCPUs (AMD EPYC, Intel Xeon).", "r²SCAN, HSE06, dielectric-dependent hybrid and spin–orbit levels of a strained layer in the DFT code, 2 runs (20 atoms): 153 to 371 s each on 16 vCPUs (AMD EPYC, Intel Xeon).", "r²SCAN relaxation of the superlattice (120 atoms): 371 s on 16 vCPUs (Intel Xeon)."]}